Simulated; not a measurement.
{"material": "amorphous Si₇₆B₂₄ oxynitride with 62% N", "nominal_atomic_percent": {"B": 9.86, "N": 36.54, "O": 22.39, "Si": 31.21}, "how_its_cells_were_made": "The learned potential PET-MAD-S 1.6 cooled 6 melts of about 100 atoms (starting temperature 3800 to 4400 K) at 110 to 120 K/ps, with its pressure corrected to DFT's, to 45% of their starting temperature, and then to 300 K in a few ps. VASP, in r²SCAN+rVV10 without spin, then relaxed each glass's atoms and volume at 0 K. Springs kept the hot anions from pairing. So fast a quench leaves more disorder than a real glass has, and the composition may really crystallise or unmix.", "caution": "Some of these results are doubtful; see the notes after them.", "cell": "Number 6 of 6. One cell's values scatter about the glass's.", "atoms_in_the_cell": {"B": 9, "N": 35, "O": 21, "Si": 30}, "structure": {"method": "A learned potential's quench, last relaxed in r²SCAN+rVV10 by our DFT code.", "cubic_cell_side_angstrom": 10.268, "positions_angstrom": {"B": [[8.44, 8.49, 2.49], [7.69, 7.15, 9.64], [3.97, 7.76, 3.77], [6.37, 7.1, 3.21], [9.76, 4.89, 3.35], [6.89, 5.63, 1.31], [5.25, 6.2, 5.17], [5.81, 8.78, 9.87], [5.08, 10.24, 5.75]], "N": [[6.14, 0.47, 4.82], [1.27, 5.59, 5.62], [0.55, 8.37, 10.01], [9.05, 0.45, 5.28], [3.22, 5.39, 7.45], [3.7, 6.93, 2.55], [1.34, 7.45, 7.84], [3.03, 1.55, 0.61], [7.01, 0.39, 7.54], [0.28, 3.32, 0.57], [2.78, 4.33, 9.99], [7.79, 4.53, 7.84], [6.12, 5.87, 2.54], [4.34, 5.26, 4.68], [9.51, 9.11, 2.13], [7.09, 4.29, 0.86], [0.37, 0.75, 0.23], [6.03, 6.35, 6.36], [6.88, 8.24, 9.07], [5.42, 5.18, 9.08], [5.25, 9.08, 6.6], [3.27, 7.14, 9.81], [2.69, 3.24, 5.6], [5.34, 3.72, 6.72], [5.47, 7.49, 4.34], [0.3, 8.32, 5.18], [9.31, 9.12, 7.63], [8.91, 6.74, 8.99], [1.63, 0.61, 5.16], [3.16, 8.63, 4.43], [5.1, 10.04, 9.55], [8.92, 3.9, 2.79], [0.91, 4.36, 3.31], [4.23, 0.88, 6.55], [0.51, 4.81, 8.24]], "O": [[3.23, 9.27, 1.2], [7.78, 2.48, 6.29], [3.76, 4.06, 2.22], [7.42, 6.66, 0.62], [9.28, 6.33, 6.51], [8.48, 9.91, 10.01], [8.29, 1.95, 1.12], [3.98, 1.61, 3.98], [7.36, 7.99, 2.96], [6.51, 2.53, 3.05], [1.6, 2.29, 8.73], [5.26, 0.49, 2.03], [9.1, 2.27, 8.73], [6.6, 2.57, 8.92], [2.4, 9.9, 8.96], [5.43, 8.13, 0.76], [7.81, 8.39, 5.57], [0.14, 2.91, 5.41], [9.44, 6.11, 3.9], [0.25, 1.7, 3.09], [5.03, 2.9, 0.41]], "Si": [[5.49, 1.3, 3.44], [0.12, 1.43, 4.73], [7.47, 0.95, 5.88], [9.17, 5.46, 7.93], [1.3, 4.0, 4.96], [9.9, 9.54, 0.56], [10.08, 7.89, 8.54], [1.74, 9.2, 4.87], [4.21, 0.29, 0.79], [3.93, 4.31, 6.16], [7.82, 2.82, 7.88], [3.86, 7.76, 1.06], [3.14, 1.59, 5.41], [3.53, 3.22, 0.8], [2.07, 8.27, 9.21], [6.14, 4.97, 7.43], [4.4, 5.36, 2.95], [6.08, 3.79, 9.86], [9.23, 9.14, 5.93], [5.24, 0.1, 7.82], [1.24, 3.77, 9.43], [7.61, 3.16, 2.02], [7.91, 9.58, 8.52], [3.72, 5.53, 9.09], [1.85, 1.01, 9.72], [0.18, 3.16, 2.31], [9.51, 2.01, 0.03], [1.61, 5.83, 7.29], [6.29, 7.97, 5.91], [10.24, 6.6, 5.22]]}}, "density": {"method": "The volume that VASP's r²SCAN+rVV10 gave after the learned potential's quench.", "known_error": "It was 4% from the measured density (root mean square) in 45 oxide glasses and dense films.", "g_per_cm3": 2.71}, "thermal_conductivity": {"method": "Calculated by the harmonic theory of Allen and Feldman, in r²SCAN+rVV10 without spin, by our plane-wave PAW DFT code. That relaxed the cell's atoms again at its volume, to 0.003 eV/Å, and found its force constants by perturbation theory, at 500 eV and Γ. They were interpolated to 4×4×4 wavevectors, with the long-ranged forces of the Born charges. A mode's diffusivity sums its couplings to the others by the heat flux, and we gave that sum's delta function a Gaussian's standard deviation of 2 meV, which is four spacings of the lower half of the modes. The modes have Bose–Einstein statistics, and the structure is frozen at every temperature. Anharmonicity, the long free paths of sound waves, any electrons' heat and a film's interfaces are left out.", "known_error": "It usually reads low, and it failed its check on films. For about 55 bulk oxide glasses at room temperature, it gave a median 0.8 of the measured value, and 0.65 to 1.1 for eight in ten. About a quarter of those were measured as diffusivities, which we multiplied by our own heat capacities. For 19 oxide and nitride films the median was 0.8 too, but that range was 0.5 to 1.6, and it predicted the changes between one laboratory's films no better than assuming none. In–Zn and In–Ga–Zn oxides read 0.45 to 0.75, and no oxide of Hf or Zr could be checked. Other temperatures are nearly unchecked, and the cold values can be much lower still, as Si₃N₄'s was at 100 K.", "cautions": ["Some of these results are doubtful; see the notes after them."], "at_300_k_w_per_m_k": 1.1, "along_x_y_and_z_at_300_k_w_per_m_k": [1.15, 1.12, 1.03], "by_temperature_w_per_m_k": {"100 K": 0.416, "150 K": 0.656, "200 K": 0.844, "250 K": 0.989, "300 K": 1.1, "400 K": 1.25, "500 K": 1.35, "600 K": 1.41}, "notes_on_the_results": {"cautions": ["In this cell, halving or doubling the Gaussian changes the value at 100 K by 13%."]}}, "dielectric_response": {"method": "Perturbation theory in r²SCAN+rVV10 by our DFT code, on a shifted 2×2×2 mesh, with the ions' part from the harmonic modes at Γ. One soft mode can dominate that part in a cell.", "known_error": "These weren't themselves checked against measurements. In 356 oxide cells both constants were a median 2% above those of a method in VASP, whose static constant erred by about 25% against measured oxides. That one was 1.6 to 1.8 times too high for five of nine films with much La or Zr, and only 0.4 to 0.6 of the four highest measured constants, those of Nb₂O₅, SrTa₂O₆, LaLuO₃ and a bismuth borate.", "electronic_dielectric_constant": 3.3, "static_dielectric_constant": 6.33, "mean_born_charges_e": {"B": 2.04, "N": -2.2, "O": -1.89, "Si": 3.27}}, "notes_on_the_results": {"caution": ["In this cell, as last relaxed in r²SCAN+rVV10 by our DFT code, boron has only two neighbours within 2 Å at 1 of 9 sites. The learned potential's fast quench often leaves such atoms, which a real glass needn't have. In r²SCAN+rVV10, cells with them typically have a harmonic mode at 1,800 to 2,100 cm⁻¹, which cells without them lack."]}, "run_times": ["r²SCAN+rVV10 relaxation, perturbation theory with a field and Allen–Feldman sums in our DFT code (95 atoms): 297 s on 16 vCPUs (AMD EPYC)."]}